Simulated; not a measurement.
{"formula": "SrCuNpS3", "space_group": "Cmcm", "property": "Bader charges", "method": {"name": "r²SCAN, with Bader's analysis of the density", "program": "our DFT code", "known_error": "In our tests on over 100 crystals, our DFT code's and VASP's mean charges of an element differed by 0.01 e in the median, and by about 0.3 e at most, in perchlorates, where our DFT code's match a calculation with all the electrons."}, "notes": ["A Bader charge is not an oxidation state: in a salt it's usually smaller, and in an alloy it also counts how the atoms share the space.", "Our own script averages the atoms' charges, and gives any maximum of the density on a bond between two like atoms of a non-metal or metalloid to those atoms.", "The values leave out spin–orbit coupling.", "The remaining notes are on the crystal's structure and ground state.", "A partly filled 5f shell has several states in r²SCAN, and a calculation can end in one that is up to 0.1 eV per atom above the lowest, with another gap and another ranking of the magnetic orders.", "The ground state's moments on neptunium are the spins alone, without the orbital moments that spin–orbit coupling brings. The real moments on neptunium, and their order, may be quite different, or they may vanish.", "r²SCAN puts the filled 5f levels of neptunium too high and the empty ones too low, so the real gap may be much wider than r²SCAN's.", "r²SCAN can choose the wrong magnetic order, or give one to a crystal that really has none."], "caution": "The crystal's structure or ground state is in some doubt; see the notes after the results.", "structure": {"cell": {"a": 3.996, "b": 12.998, "c": 10.537}, "sites": [["Sr", "4c", 0, 0.2518, 0.25], ["Cu", "4c", 0, 0.5275, 0.25], ["Np", "4a", 0, 0, 0], ["S", "4c", 0, 0.9245, 0.25], ["S", "8f", 0, 0.3616, 0.577]], "relaxed_in": "r²SCAN", "starting_structure": "a calculated one from the Alexandria database"}, "values": {"mean_charges_e": {"Sr": 1.55, "Cu": 0.39, "Np": 1.83, "S": -1.26}, "mean_basin_volumes_Å3": {"Sr": 19.1, "Cu": 13.4, "Np": 20.2, "S": 28.0}}, "ground_state": {"method": "r²SCAN", "program": "our DFT code", "energy_above_hull_meV_per_atom": null, "magnetic_order": "ferromagnetic", "kind_of_order_is_decided_in_this_method": false}, "notes_on_the_results": {"notes": ["The remaining notes are on the crystal's structure and ground state.", "The magnetic order is undecided, since the lowest states are too close to rank with confidence.", "The gap depends on the order: in r²SCAN and on the same k-points, another state, with opposed spins and no net moment, has a gap that is 0.20 eV wider.", "An order of the f orbitals shifts atoms by up to 0.03 Å, which is averaged out in the structure that is given.", "The f electrons can settle in several states here, and a plain start needn't reach the lowest. So after a first relaxation and search of the magnetic orders, our DFT code searched for it, on coarse settings and with no symmetry imposed. The r²SCAN structure and order were then found again, starting from that search's orbitals, which have less symmetry than the structure that is given, as the final ones may. A lower state may still exist, as in a larger cell. The crystal isn't compared with competing phases, since their orbitals weren't searched in that way. The ground state wasn't run with spin–orbit coupling."]}, "run_times": {"this_property": ["Our DFT code, r²SCAN single point with Bader charges (12 atoms, 180 k-points, spin-polarised): 4.2 min on 4 vCPUs (Intel Xeon)."]}}